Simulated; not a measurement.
{"formula": "Sr3ZnRu2O9", "space_group": "P-3m1", "property": "magnetic ordering temperature, exchange couplings and magnons", "method": {"name": "r²SCAN linear response, with a classical Monte Carlo", "program": "The DFT code and UppASD 6.0.2", "known_error": "On insulators it came within a fifth of the measured ordering temperature for 10 of 16 in our first test, but within a quarter for only 3 of 11 in a second, where it gave 0.5 to 5 times the measured one."}, "notes": ["The spins are turned slightly, with all the electrons free to relax, and the energy is mapped on E = −Σ J e·e over pairs of unit vectors, so a positive J favours parallel spins.", "The magnons are from linear spin-wave theory without anisotropy.", "The response is on a k-mesh of 135 points, with 162 empty bands and a smearing of 0.05 eV.", "Moments on 4d and 5d elements, here Ru, often shrink when they're turned far, which this model leaves out. Of the insulators on which we first tested this response against measurement, only one had such spins.", "The Curie–Weiss temperature is much rougher than an ordering temperature, and can have the wrong sign where couplings compete.", "A coupling's neighbours are the number of such pairs that an atom of its first site has, on average.", "With the same couplings, quantum spins S would have mean-field and Curie–Weiss temperatures (S + 1)/S times as large as these classical ones.", "An element's sites are numbered as they come in the structure.", "The remaining notes are on the crystal's structure and ground state.", "r²SCAN can choose the wrong magnetic order, or give one to a crystal that really has none."], "caution": "The crystal's structure or ground state is in some doubt; see the notes after the results.", "structure": {"cell": {"a": 5.571, "c": 6.833}, "sites": [["Sr", "1a", 0, 0, 0], ["Sr", "2d", "1/3", "2/3", 0.3388], ["Zn", "1b", 0, 0, 0.5], ["Ru", "2d", "1/3", "2/3", 0.8302], ["O", "3e", 0.5, 0, 0], ["O", "6i", 0.1714, 0.8286, 0.6737]], "relaxed_in": "r²SCAN", "starting_structure": "a calculated one from the Alexandria database"}, "values": {"neel_temperature_K": 235, "mean_field_temperature_K": 425, "curie_weiss_temperature_K": -659, "model_keeps_the_order": true, "magnon_bandwidth_meV": 79, "fastest_magnon_speed_km_per_s": 41, "slowest_magnon_speed_km_per_s": 24, "mean_spins_with_what_they_induce_μB": {"Ru": 2.68}, "chief_couplings": [{"pair": "Ru–Ru", "distance_Å": 3.97, "neighbours": 3, "spins": "opposed", "J_meV": -38.4}, {"pair": "Ru–Ru", "distance_Å": 5.54, "neighbours": 3, "spins": "opposed", "J_meV": -7.2}, {"pair": "Ru–Ru", "distance_Å": 5.57, "neighbours": 6, "spins": "parallel", "J_meV": -5.1}]}, "ground_state": {"method": "r²SCAN", "program": "dft", "energy_above_hull_meV_per_atom": 8, "magnetic_order": "antiferromagnetic"}, "notes_on_the_results": {"notes": ["In this calculation it is an insulator. The moment on O2 (0.15 μB) counts as induced, and not as a spin.", "All of one atom's couplings add up to: Ru +110 meV. In such a sum each counts as positive where it favours this order. The model fades them out between 7 and 14 Å, and each sum is of the faded ones, though the chief couplings are given whole. In the model, parallel spins lie 140 meV per spin above this order, with the structure held.", "In the model this order is stable against every small turn, so no spiral, canting or other order lies lower.", "The remaining notes are on the crystal's structure and ground state.", "The crystal lies 8 meV per atom above another structure of this formula, one built by analogy with a form of Sr₃CaRu₂O₉, in space group P2_1/c.", "Without a U, the gap in r²SCAN of a compound with moments on an open d shell can be several times too narrow.", "The ground state leaves out spin–orbit coupling, which is strong on Ru, and can change or remove the moments, and with them the order and any gap."]}, "run_times": {"this_property": ["r²SCAN single point (15 atoms, 100 k-points, spin-polarised, light settings): 26 s on 4 vCPUs (Intel Xeon).", "r²SCAN single point with exchange couplings (15 atoms, 135 k-points, spin-polarised): 2.6 min on 16 vCPUs (Intel Xeon).", "UppASD, classical Heisenberg Monte Carlo temperature scan with the model's ground state and spin waves (2 spins and 118 couplings per cell, supercells of some thousands of spins): 28 s on 16 vCPUs (AMD EPYC).", "Together these used 51 vCPU-minutes."]}}